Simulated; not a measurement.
{"formula": "Sr8AgZn2", "space_group": "Cm", "property": "orbital make-up of the electronic states", "method": {"name": "r²SCAN, with Löwdin's projections of the states", "program": "our DFT code", "known_error": "In our tests on 61 crystals, our DFT code and VASP agreed within 0.05 eV on a centre and 1 point on a share nine times in ten, but another choice of orbitals often changes a share by 10 to 60% of itself, and typically moves a centre by 0.1 eV, or by 0.3 for an early metal's d and 0.7 for a metal's p."}, "notes": ["Our DFT code projects the states on free atoms' orbitals, made orthogonal by Löwdin's method, and our own script averages over energy, so counts and shares are approximate.", "A shell's centre is the mean energy of the middle 80% of its filled states, over all its element's atoms, and its marks are the means around their 10% and 90% points. Its count includes its share of the bonds, so a formally empty shell has one too.", "In our tests against measurement (in arXiv:1505.05245 and arXiv:2007.11150), r²SCAN put the d states of Zn and Cd 1.6 to 3.2 eV too high.", "Energies are from the Fermi level, and states are counted down to −12 eV, or −17 for Zn 3d. A shell may have gaps between its marks, so its centre is a mean and needn't be a level. Weight in a distant band can pull a mark far out, and the centre too.", "Densities of states are of both spins, and are converged to about 5%, except beside narrow peaks and in dips. Those at the Fermi level are averaged over about 0.1 eV, so beside a steep edge they take in its tail.", "The rest of the states lies in shells that aren't named, such as most elements' outer s, or in no orbital, as between the atoms. Most metals' empty p shells aren't projected on, so their neighbours' counts and shares take in part of that weight.", "The empty d shell of Sr is projected on for the shares, and not for the counts.", "The d shell of Sr is wide enough to take in part of the neighbours' states, so its weight at the Fermi level can be too high.", "The remaining notes are on the crystal's structure and ground state.", "r²SCAN can give a metal moments that are too large, or that the real one lacks, and can choose the wrong order."], "caution": "The crystal's structure or ground state is in some doubt; see the notes after the results.", "values": {"filled_shells": {"Ag 4d": {"electrons_per_atom": 9.9, "centre_eV": -4.89, "lower_mark_eV": -5.0, "upper_mark_eV": -4.8}, "Zn 3d": {"electrons_per_atom": 10.0, "centre_eV": -7.26, "lower_mark_eV": -7.3, "upper_mark_eV": -7.2}}, "states_at_the_fermi_level_per_eV_per_atom": 0.8, "mean_states_per_eV_per_atom_in_ranges_from_the_fermi_level": {"−1.5 to 0 eV": 0.64, "−0.3 to 0 eV": 0.88, "0 to 0.3 eV": 0.84, "0 to 1.5 eV": 1.15}, "shares_at_the_fermi_level_percent": {"Sr 4d": 72, "the rest": 28}, "states_at_the_fermi_level_per_eV_per_atom_of_its_element": {"Sr 4d": 0.79, "Ag 4d": 0.024, "Zn 3d": 0.005}}, "structure": {"cell": {"a": 9.843, "b": 14.219, "c": 7.158, "beta": 108.8}, "sites": [["Sr", "2a", 0, 0, 0], ["Sr", "2a", 0.2801, 0, 0.6159], ["Sr", "4b", 0.1373, 0.295, 0.798], ["Sr", "4b", 0.3483, 0.3679, 0.4054], ["Sr", "4b", 0.4315, 0.1347, 0.1869], ["Ag", "2a", 0.6455, 0, 0.0251], ["Zn", "4b", 0.1448, 0.1844, 0.3147]], "relaxed_in": "r²SCAN", "starting_structure": "a calculated one from the Alexandria database"}, "ground_state": {"method": "r²SCAN", "program": "our DFT code", "energy_above_hull_meV_per_atom": 78, "magnetic_order": "ferromagnetic", "kind_of_order_is_decided_in_this_method": false}, "notes_on_the_results": {"notes": ["Within 1.5 eV of the Fermi level the density of states, per eV and atom and averaged over about 0.1 eV, is highest (1.38) at +0.85 eV. Within 1.5 eV of the Fermi level it is lowest (0.43) at −1.20 eV.", "The remaining notes are on the crystal's structure and ground state.", "The magnetic order is undecided, since no order with opposed spins was tried."]}, "run_times": {"this_property": ["Our DFT code, r²SCAN single point with density of states, 4 runs (11 atoms, 150 k-points, 810-point k-mesh for the density of states, spin-polarised): 11 to 19 min each on 16 vCPUs (Intel Xeon), summing to 62 min.", "Of these, the runs added for the analysis of the shells (methods run: r²SCAN) used 9.0 vCPU-hours.", "Of these, the runs added for the analysis of the Fermi level (methods run: r²SCAN) used 7.6 vCPU-hours.", "A calculation may also rest on runs that weren't added for it."]}}